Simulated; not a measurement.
{"formula": "ZnSnO3", "space_group": "R3c", "property": "doping limits", "method": {"name": "r²SCAN supercells of the charged native defects, at one k-point, corrected for their size, and set against HSE06's band edges", "program": "VASP 6.6.1, with our DFT code for the band edges and the permittivity, and pydefect 0.10.1 for the correction", "known_error": "Where two crystals' limits differed by 0.75 eV or more, the one with the lower value had reached the higher measured carrier density in 26 of 26 p-type pairs, mostly against three oxides, and 36 of 47 n-type ones, and in wide gaps the limits can be too hopeful by 0.7 eV or more."}, "notes": ["The limits are from vacancies of Zn, Sn and O; interstitial Zn, Sn and O; the antisites O on Zn, O on Sn, Zn on O, Sn on O, Sn on Zn and Zn on Sn. Net charges are in brackets, with any spin. With its electrons paired, each is taken at its usual charges, or, if it has none, at growing charges of both signs, up to one that is too great for it, and beyond 4 only as far as its ions' full charges lead. Unpaired electrons are tried where one of those states has a level for them. A listed state needn't be the defect's stable one anywhere in the gap, and at a high charge may include carriers that the host traps beside it. The supercell has 80 atoms, and its images lie 10.5 Å apart. There, at one mean-value k-point, away from Γ, VASP relaxed 74 defect structures with PBEsol, and then, with r²SCAN, each defect's best at each charge that it held. A relaxation stops, often at its first step in the second functional, once it is predicted to gain under 4 meV more in the first or 8 meV in the second, and that gain is counted. One that runs out of steps may have up to 50 meV left. The size correction (after Kumagai and Oba) uses a static permittivity of 13 to 22 by axis.", "A limit is the Fermi level at which the first of these native defects costs nothing, and says nothing of whether a dopant dissolves or is shallow.", "The remaining notes are on the crystal's structure and ground state.", "The gap of an oxide of Zn, Cd, In or tetravalent Sn in r²SCAN is often half the real one."], "caution": "Some of these results are doubtful; see the notes after them.", "values": {"host_band_gap_eV": 3.14, "p_type_limit_above_valence_band_eV": 1.81, "n_type_limit_below_conduction_band_eV": -0.87, "growth_for_these_limits": "the best for each doping"}, "structure": {"cell": {"a": 5.27, "c": 14.02}, "sites": [["Zn", "6a", 0, 0, 0], ["Sn", "6a", 0, 0, 0.2179], ["O", "18b", 0.0358, 0.3569, 0.2876]], "relaxed_in": "r²SCAN", "starting_structure": "a calculated one from the Materials Project"}, "ground_state": {"method": "r²SCAN", "program": "our DFT code", "energy_above_hull_meV_per_atom": 32, "magnetic_order": "none"}, "notes_on_the_results": {"notes": ["Aligned by the mean electrostatic potential, HSE06's valence-band top lies 0.94 eV below r²SCAN's, and its conduction-band bottom 0.19 eV above r²SCAN's, whose gap is 2.01 eV with the supercell's settings. These values leave out spin–orbit coupling, which hardly changes the ground state's gap. The chemical potentials are bounded by the crystal's competing phases, calculated in our DFT code with r²SCAN at 0 K, and by O₂ at 1000 K and 1 bar, with free energies from CODATA and the NIST-JANAF tables. Any lower form of its own formula is ignored. These energies put the crystal 32 meV per atom above its competing phases of other formulas, so it is taken as level with them, which narrows the chemical potentials' range or fixes them.", "p-type limit: 1.81 eV, counted from the valence-band top into the gap. With the Fermi level there, Sn on Zn (2+) costs nothing. This is with chemical potentials, counted from the elements at 0 K, of −2.17 eV for Zn, −3.41 eV for Sn and −1.10 eV for O, in equilibrium with O₂ gas at 1000 K and 1 bar, solid SnO₂ from the Materials Project and solid ZnO from the Materials Project.", "In that growth, with the Fermi level at the valence-band top, the formation energies, in the order in which the donors would pin it, are −3.62 eV for Sn on Zn (2+), −2.05 eV for interstitial Zn (2+), −1.80 eV for the O vacancy (2+), −3.12 eV for interstitial Sn (4+), −2.69 eV for Zn on O (4+), −1.74 eV for Sn on O (6+), −0.75 eV for Zn on O (3+, spin 1/2), −1.18 eV for Sn on O (5+, spin 1/2), −0.45 eV for Sn on O (4+), 1.20 eV for Zn on O (2+), 0.74 eV for the O vacancy (+, spin 1/2), 2.27 eV for Sn on O (3+, spin 1/2), 6.71 eV for O on Sn (3+, spin 5/2), 5.18 eV for Sn on O (2+), 5.92 eV for O on Zn (2+), 6.33 eV for O on Sn (2+, spin 2), 4.61 eV for O on Zn (+, spin 1/2) and 7.51 eV for O on Sn (+, spin 3/2). Where a defect costs more at a greater charge, by these energies it never takes that charge with the Fermi level in the gap. Sn on Zn (2+) has 6 O at 2.02 to 2.14 Å, where Zn had 6 O at 1.99 to 2.33 Å.", "n-type limit: −0.87 eV, counted from the conduction-band bottom into the gap, and so inside the band. Only with the Fermi level there would Zn on Sn (2−) cost nothing. This is with chemical potentials, counted from the elements at 0 K, of −0.47 eV for Zn, 0.00 eV for Sn and −2.80 eV for O, in equilibrium with elemental Sn, solid SnO₂ from the Materials Project and solid ZnO from the Materials Project.", "In that growth, with the Fermi level at the conduction-band bottom, the formation energies, in the order in which the acceptors would pin it, are 1.73 eV for Zn on Sn (2−), 2.25 eV for the Zn vacancy (2−), 6.66 eV for the Sn vacancy (4−), 4.28 eV for interstitial O (2−), 7.43 eV for the Sn vacancy (3−, spin 1/2), 10.95 eV for O on Sn (4−), 3.27 eV for Zn on Sn (−, spin 1/2), 10.64 eV for O on Sn (3−, spin 1/2), 7.47 eV for O on Zn (2−), 4.91 eV for the Zn vacancy (−, spin 1/2), 5.08 eV for interstitial O (−, spin 1/2), 11.47 eV for O on Sn (2−), 7.52 eV for O on Zn (−, spin 1/2) and 12.34 eV for O on Sn (−, spin 1/2). Where a defect costs more at a greater charge, by these energies it never takes that charge with the Fermi level in the gap. Zn on Sn (2−) has 6 O at 2.04 to 2.20 Å, where Sn had 6 O at 2.04 to 2.10 Å.", "HSE06 often falls short in a gap this wide. DD-RSH-CAM, a hybrid whose exact exchange follows the crystal's screening in r²SCAN, puts the band edges 4.4 eV apart, by our DFT code and without spin–orbit coupling. In oxides that is often 0.5 eV or more too wide. With its edges in place of HSE06's, the same defects would give a p-type limit of 2.86 eV and an n-type limit of −0.68 eV. In our tests on four oxides and nitrides, published n-type limits lay within about 0.2 eV of DD-RSH-CAM's, and three p-type ones between the two hybrids'.", "O on Zn (4+), O on Zn (3+) and O on Sn (4+) are left out, since each doesn't hold that charge here, and takes electrons from the valence band or from distant atoms. Interstitial Sn (2+), O on Zn (4−), O on Zn (3−), O on Sn (6−), O on Sn (5−), Zn on O (2−), Zn on O (−), Sn on O (2−) and Sn on O (−) are left out, since each doesn't hold that charge here, and gives electrons to the conduction band or to distant atoms. Whether a defect holds a charge was tested only in PBEsol or r²SCAN, so a state that is left out might be held with the Fermi level between r²SCAN's band edge and HSE06's. The n-type limit lies beyond r²SCAN's own band edge, so such a state could pin the Fermi level sooner. A hole or an electron in a wide orbital that is made of a band's own states is taken to move with that band's edge from r²SCAN to HSE06. The formation energies above include that change, which is 1.88 eV for O on Zn (2+), 0.94 eV for O on Sn (3+, spin 5/2) and 0.94 eV for the Zn vacancy (−, spin 1/2). Far inside a band, a charge state that wasn't calculated can form first. So may one that the defect doesn't hold at the band's edge. Such a limit can therefore be too hopeful, by up to about 1 eV.", "The remaining notes are on the crystal's structure and ground state.", "Only estimates put some other structures of this formula higher, so one may still be lower. They rest partly on a stored DFT result in VASP's r²SCAN+rVV10, shifted by a fit to the scale of our DFT code's r²SCAN, and partly on a structure that a learned potential relaxed, and DFT didn't."]}, "run_times": {"this_property": ["Our DFT code, r²SCAN single point (10 atoms, 108 k-points): 4 s on 4 vCPUs (AMD EPYC).", "Our DFT code, HSE06 single point (10 atoms, 108 k-points): 14 s on 16 vCPUs (Intel Xeon).", "Our DFT code, r²SCAN single point with band energies (10 atoms, 196 k-points, bands at 4 k-points): 5 s on 4 vCPUs (AMD EPYC).", "Our DFT code, r²SCAN DFPT Γ-point phonons, permittivity and Born charges with their ground state (10 atoms, 5×5×5 k-mesh, further k-points of its own for the field's response): 28 s on 16 vCPUs (AMD EPYC).", "pydefect, finite-size charge corrections, 111 runs: 1 to 3 s each on 4 vCPUs, summing to 3.6 min.", "Our DFT code, r²SCAN DFPT permittivity and Born charges with their ground state (10 atoms, 5×5×5 k-mesh, further k-points of its own for the field's response): 27 s on 4 vCPUs (AMD EPYC 9R45).", "Our DFT code, RPA@r²SCAN dielectric matrix at one q-point with its ground state (10 atoms, 4 k-points, 1,009 empty bands, 150 eV screening cutoff): 10 s on 16 vCPUs (AMD EPYC).", "Our DFT code, DD-RSH-CAM single point (10 atoms, 108 k-points): 27 s on 16 vCPUs (AMD EPYC).", "Its runs, timed or not, include those on the perfect crystal, and any on an element, but not those behind its hull of competing phases."]}}